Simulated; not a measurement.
{"formula": "MnPd2", "space_group": "Pnma", "property": "surface energy and work function", "of": {"face": "(1 0 0)", "termination": "Pd, with MnPd at 0.27 Å beneath it as cut"}, "method": {"name": "r²SCAN on a slab", "program": "dft", "known_error": "In our r²SCAN tests on four faces of Fe and Ni, work functions were 0.25 to 1.0 eV too low, and Fe's mean surface energy matched measurement; other magnets' are untested."}, "notes": ["The slab was started in the crystal's magnetic order, and no other was tried at the face.", "The surface stress is rough: in our test on one face of a metal, it went from 0.8 to 1.9 N/m with the mesh and the thickness.", "The moments are sizes, for each element's outermost atoms, however deep those lie. Each is within a sphere whose radius is about 0.4 of its atom's shortest bond, so a change in that bond at the face changes the value by that alone.", "The cut breaks 24.5 Mn–Pd (2.68 to 2.76 Å), 24.5 Pd–Pd (2.74 to 2.83 Å) and 6.1 Mn–Mn (2.98 Å) bonds per nm², for the two new faces together.", "The slab is bare and stoichiometric. A learned potential (PET-OMat) chose its cut and starting positions, from which r²SCAN relaxed it. A reconstruction may have been missed, and no other thickness was tried.", "The remaining notes are on the crystal's structure and ground state.", "r²SCAN can give a metal moments that are too large, or that the real one lacks, and can choose the wrong order.", "r²SCAN's large moments on Mn made several metals' volumes over 5% too large in our tests."], "values": {"surface_energy_J_per_m2": 1.73, "work_function_eV": 4.39, "tensile_surface_stress_averaged_over_directions_N_per_m": 1.1, "outer_atoms_move_out_from_slab_middle_A": {"Pd": -0.07}, "moment_within_spheres_of_topmost_atoms_μB": {"Mn": 4.27}, "their_moment_within_spheres_in_the_crystal_μB": {"Mn": 4.16}}, "structure": {"cell": {"a": 5.465, "b": 4.004, "c": 8.144}, "sites": [["Mn", "4c", 0.1465, 0.25, 0.0932], ["Pd", "4c", 0.0956, 0.25, 0.7617], ["Pd", "4c", 0.1428, 0.25, 0.4237]], "relaxed_in": "r²SCAN", "starting_structure": "a calculated one from the Materials Project", "slab": {"atoms": 24, "thickness_A": 10.9, "surface_cell": {"a": 4.0, "b": 8.14, "gamma": 90.0}}}, "ground_state": {"method": "r²SCAN", "program": "dft", "energy_above_hull_meV_per_atom": 0, "magnetic_order": "antiferromagnetic"}, "notes_on_the_results": {"notes": ["Another cut of this face gives 1.84 J/m²."]}, "run_times": {"this_property": ["The learned potential PET-OMat, first guess at the structure, which DFT may not use (12 atoms): 8 s on 4 vCPUs (Intel Xeon).", "The learned potential PET-OMat, screening and relaxations of candidate slabs, 4 runs (at most 96 atoms): from 39 s (1 face) to 1.9 min (15 faces) on 16 vCPUs, summing to 4.7 min.", "r²SCAN relaxation in a fixed cell, 4 runs (spin-polarised, cell with vacuum): from 80 s (24 atoms, 63 k-points, 4 steps) to 4.2 min (60 atoms, 21 k-points, 4 steps) on 16 vCPUs (AMD EPYC), summing to 8.4 min.", "r²SCAN single point, 5 runs (spin-polarised): from 70 s (12 atoms, 1,176 k-points) to 4.6 min (60 atoms, 40 k-points, cell with vacuum) on 16 vCPUs (AMD EPYC), summing to 12 min.", "r²SCAN single point (12 atoms, 1,160 k-points, spin-polarised): 4.6 min on 4 vCPUs (AMD EPYC 9R45).", "r²SCAN single point (12 atoms, 1,120 k-points, spin-polarised): 5 s on one H100 GPU.", "Together these used 7.0 vCPU-hours and 5 s of an H100.", "These runs were for 4 cuts of its faces together."]}}